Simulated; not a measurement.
{"material": "amorphous Al₄₅Ti₃₀Hf₂₅ oxide", "nominal_atomic_percent": {"Al": 16.22, "Hf": 9.01, "O": 63.96, "Ti": 10.81}, "how_its_cells_were_made": "The learned potential PET-MAD-S 1.6 cooled 6 melts of about 99 atoms (starting temperature 3900 to 4400 K) at 85 to 98 K/ps, with its pressure corrected to DFT's, to 45% of their starting temperature, and then to 300 K in a few ps. VASP, in r²SCAN+rVV10 without spin, then relaxed each glass's atoms and volume at 0 K. Springs kept the hot anions from pairing. So fast a quench leaves more disorder than a real glass has, and the composition may really crystallise or unmix.", "cell": "Number 4 of 6. One cell's values scatter about the glass's.", "atoms_in_the_cell": {"Al": 16, "Hf": 9, "O": 64, "Ti": 11}, "structure": {"method": "A learned potential's quench, last relaxed in r²SCAN+rVV10 by our DFT code.", "cubic_cell_side_angstrom": 10.382, "positions_angstrom": {"Al": [[3.78, 4.8, 9.36], [6.81, 5.5, 5.01], [10.02, 6.1, 4.73], [8.99, 4.91, 10.19], [6.03, 8.54, 6.26], [0.96, 6.98, 2.44], [4.7, 1.96, 8.34], [6.47, 1.14, 2.91], [3.72, 9.68, 7.11], [10.16, 7.73, 9.94], [1.59, 5.37, 0.34], [4.35, 0.0, 4.12], [1.03, 9.91, 8.85], [6.13, 9.52, 1.1], [8.03, 9.56, 8.63], [3.39, 0.04, 10.28]], "Hf": [[3.64, 3.13, 4.76], [1.5, 0.15, 2.17], [6.77, 1.34, 6.2], [0.73, 3.7, 2.51], [4.19, 2.79, 1.1], [0.95, 0.52, 5.74], [4.73, 6.53, 2.1], [5.51, 7.64, 9.48], [8.39, 6.46, 7.35]], "O": [[7.74, 1.3, 4.16], [8.87, 7.8, 0.8], [0.24, 3.37, 7.87], [9.55, 6.24, 9.11], [7.43, 0.43, 1.54], [4.48, 9.11, 0.33], [5.41, 10.1, 2.75], [5.98, 2.84, 7.47], [9.92, 9.54, 5.22], [0.09, 4.42, 0.61], [1.55, 10.0, 0.21], [1.68, 8.57, 2.73], [0.65, 1.92, 1.58], [4.18, 6.35, 0.05], [4.9, 8.44, 7.75], [2.57, 0.09, 4.01], [4.67, 5.46, 7.91], [6.05, 2.55, 2.03], [2.38, 2.07, 6.04], [4.63, 1.38, 9.97], [6.22, 7.67, 1.32], [2.71, 3.1, 3.09], [5.8, 6.88, 5.71], [9.78, 10.33, 2.53], [6.98, 9.84, 5.5], [1.01, 7.04, 0.61], [0.35, 0.77, 7.65], [6.93, 6.19, 9.02], [8.37, 6.43, 5.26], [2.06, 5.41, 8.82], [7.85, 0.76, 7.86], [8.21, 3.74, 9.06], [4.94, 4.58, 2.09], [9.66, 9.28, 9.19], [2.11, 9.38, 6.22], [1.83, 5.43, 2.23], [3.79, 7.27, 3.67], [2.82, 4.03, 0.34], [4.44, 9.2, 5.4], [0.15, 1.8, 4.33], [2.83, 10.29, 8.54], [10.26, 4.34, 4.33], [7.58, 8.29, 7.42], [3.25, 1.02, 1.51], [2.89, 7.08, 6.38], [5.3, 3.87, 9.84], [6.8, 9.23, 9.81], [3.34, 3.11, 8.34], [7.85, 8.47, 3.34], [9.68, 6.46, 2.92], [2.68, 4.57, 6.02], [7.44, 3.96, 4.19], [9.34, 1.55, 9.96], [1.17, 6.96, 4.42], [1.21, 8.07, 8.56], [0.0, 6.2, 6.61], [5.02, 4.59, 5.03], [7.19, 4.96, 6.79], [7.83, 5.19, 1.14], [4.92, 0.68, 7.13], [8.59, 2.5, 6.28], [8.86, 2.93, 2.37], [6.53, 6.02, 3.21], [5.08, 1.62, 4.52]], "Ti": [[9.28, 2.12, 8.26], [4.28, 5.89, 6.2], [6.87, 4.24, 2.41], [8.07, 7.07, 2.13], [8.6, 9.85, 4.09], [1.94, 3.41, 7.27], [9.15, 1.36, 1.41], [6.52, 4.37, 8.48], [2.48, 8.23, 4.53], [9.04, 2.87, 4.54], [1.5, 6.67, 7.54]]}}, "density": {"method": "The volume that VASP's r²SCAN+rVV10 gave after the learned potential's quench.", "known_error": "It was 4% from the measured density (root mean square) in 45 oxide glasses and dense films.", "g_per_cm3": 5.32}, "thermal_conductivity": {"method": "Calculated by the harmonic theory of Allen and Feldman, in r²SCAN+rVV10 without spin, by our plane-wave PAW DFT code. That relaxed the cell's atoms again at its volume, to 0.003 eV/Å, and found its force constants by perturbation theory, at 500 eV and Γ. They were interpolated to 4×4×4 wavevectors, with the long-ranged forces of the Born charges. A mode's diffusivity sums its couplings to the others by the heat flux, and we gave that sum's delta function a Gaussian's standard deviation of 1.4 meV, which is four spacings of the lower half of the modes. The modes have Bose–Einstein statistics, and the structure is frozen at every temperature. Anharmonicity, the long free paths of sound waves, any electrons' heat and a film's interfaces are left out.", "known_error": "It usually reads low, and it failed its check on films. For about 55 bulk oxide glasses at room temperature, it gave a median 0.8 of the measured value, and 0.65 to 1.1 for eight in ten. About a quarter of those were measured as diffusivities, which we multiplied by our own heat capacities. For 19 oxide and nitride films the median was 0.8 too, but that range was 0.5 to 1.6, and it predicted the changes between one laboratory's films no better than assuming none. In–Zn and In–Ga–Zn oxides read 0.45 to 0.75, and no oxide of Hf or Zr could be checked. Other temperatures are nearly unchecked, and the cold values can be much lower still, as Si₃N₄'s was at 100 K.", "at_300_k_w_per_m_k": 1.02, "along_x_y_and_z_at_300_k_w_per_m_k": [1.01, 0.999, 1.04], "by_temperature_w_per_m_k": {"100 K": 0.405, "150 K": 0.622, "200 K": 0.794, "250 K": 0.923, "300 K": 1.02, "400 K": 1.14, "500 K": 1.21, "600 K": 1.26}}, "dielectric_response": {"method": "Perturbation theory in r²SCAN+rVV10 by our DFT code, on a shifted 2×2×2 mesh, with the ions' part from the harmonic modes at Γ. One soft mode can dominate that part in a cell.", "known_error": "These weren't themselves checked against measurements. In 356 oxide cells both constants were a median 2% above those of a method in VASP, whose static constant erred by about 25% against measured oxides. That one was 1.6 to 1.8 times too high for five of nine films with much La or Zr, and only 0.4 to 0.6 of the four highest measured constants, those of Nb₂O₅, SrTa₂O₆, LaLuO₃ and a bismuth borate.", "electronic_dielectric_constant": 4.09, "static_dielectric_constant": 15.7, "mean_born_charges_e": {"Al": 3.09, "Hf": 4.86, "O": -2.27, "Ti": 4.71}}, "run_times": ["r²SCAN+rVV10 relaxation, perturbation theory with a field and Allen–Feldman sums in our DFT code (100 atoms): 387 s on 16 vCPUs (AMD EPYC)."]}